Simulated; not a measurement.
{"formula": "BaUZrO6", "space_group": "P-31c", "property": "effective masses", "method": {"name": "r²SCAN without spin–orbit coupling or phonons, as the bare bands' conductivity masses, averaged over each edge's carriers at 300 K", "program": "The DFT code and BoltzTraP2 26.3.1"}, "notes": ["A carrier's mass is the harmonic mean over directions.", "The distance to the next band is the least at one k-point, among the states within 0.1 eV of the edge.", "A density-of-states mass gives the effective density of states at 300 K, and can lie under the conductivity mass where a band isn't parabolic.", "Values are capped at 50 mₑ. A heavier mass is only rough, and the interpolation's noise can make it far too light.", "In reality an actinide's 5f bands are much changed by spin–orbit coupling and by correlation, which are left out, so the figures for any edge that is made of them are only a rough guide.", "Coordinates of k are in the reciprocal axes of the conventional cell.", "The remaining notes are on the crystal's structure and ground state.", "Where empty 5f levels set the gap, that in r²SCAN can be far narrower than a hybrid functional's, and we haven't tested it against measurement.", "With spin–orbit coupling a gap in r²SCAN is usually too narrow, so it needn't be nearer the real one than the gap without."], "caution": "Some of these results are doubtful; see the notes after them.", "structure": {"cell": {"a": 5.7, "c": 11.068}, "sites": [["Ba", "2b", 0, 0, 0], ["U", "2c", "1/3", "2/3", 0.25], ["Zr", "2d", "2/3", "1/3", 0.25], ["O", "12i", 0.0027, 0.3832, 0.15]], "relaxed_in": "r²SCAN", "starting_structure": "a calculated one from the Alexandria database"}, "values": {"electron_mass_mₑ": "over 50", "electron_masses_by_direction_mₑ": {"in the ab plane": "over 50", "along c": "over 50"}, "electron_density_of_states_mass_mₑ": 23, "effective_density_of_conduction_states_at_300_K_per_cm3": 2.7e+21, "conduction_bottom_at": "Γ", "distance_to_the_next_conduction_band_eV": 0.0, "hole_mass_mₑ": 2.9, "hole_masses_by_direction_mₑ": {"in the ab plane": 2.5, "along c": 3.9}, "hole_density_of_states_mass_mₑ": 4.5, "effective_density_of_valence_states_at_300_K_per_cm3": 2.4e+20, "valence_top_at": "near k = (0.66, −0.33, 0.04)", "distance_to_the_next_valence_band_eV": 0.03}, "ground_state": {"method": "r²SCAN", "program": "dft", "energy_above_hull_meV_per_atom": 74, "magnetic_order": "none"}, "notes_on_the_results": {"notes": ["Electrons, whose edge lies at Γ: 120 mₑ in the ab plane and 85 along c, with a harmonic mean of 100. Their density-of-states mass, with all bands and valleys, is 22.5 mₑ. At the edge's own wavevector, the next band lies 0.05 eV higher. Among the states within 0.1 eV of the edge, that vertical distance falls to zero."], "on_the_method": {"known_error": "We have no test on bands as narrow as its electrons', whose masses depend strongly on the functional, and whose real carriers often hop as small polarons."}}, "run_times": {"this_property": ["r²SCAN single point with band energies, 3 runs (18 atoms, 32 k-points): from 10 s (bands at 1 k-point) to 23 s (bands at 35 k-points) on 4 vCPUs (Intel Xeon), summing to 52 s.", "r²SCAN single point with band energies, 3 runs (18 atoms, 32 k-points): from 15 s to 26 s (both of those: bands at 320 k-points) on 16 vCPUs, summing to 57 s.", "BoltzTraP2, band interpolation and Boltzmann transport (18 atoms, 7 bands, 207 irreducible k-points): 5 s on 4 vCPUs (AMD EPYC).", "Together these used 19 vCPU-minutes."]}}